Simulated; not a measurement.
{"formula": "Y2Au3Al4Si2", "space_group": "Cmmm", "property": "orbital make-up of the electronic states", "method": {"name": "r²SCAN, with Löwdin's projections of the states", "program": "our DFT code", "known_error": "In our tests on 61 crystals, our DFT code and VASP agreed within 0.05 eV on a centre and 1 point on a share nine times in ten, but another choice of orbitals often changes a share by 10 to 60% of itself, and typically moves a centre by 0.1 eV, or by 0.3 for an early metal's d and 0.7 for a metal's p."}, "notes": ["Our DFT code projects the states on free atoms' orbitals, made orthogonal by Löwdin's method, and our own script averages over energy, so counts and shares are approximate.", "A shell's centre is the mean energy of the middle 80% of its filled states, over all its element's atoms, and its marks are the means around their 10% and 90% points. Its count includes its share of the bonds, so a formally empty shell has one too.", "Energies are from the Fermi level, and states are counted down to −12 eV, or −17 for Y 4d, Al 3p and Si 3p. A shell may have gaps between its marks, so its centre is a mean and needn't be a level. Weight in a distant band can pull a mark far out, and the centre too.", "Densities of states are of both spins, and are converged to about 5%, except beside narrow peaks and in dips. Those at the Fermi level are averaged over about 0.1 eV, so beside a steep edge they take in its tail.", "The rest of the states lies in shells that aren't named, such as most elements' outer s, or in no orbital, as between the atoms. Most metals' empty p shells aren't projected on, so their neighbours' counts and shares take in part of that weight.", "The d shell of Y is wide enough to take in part of the neighbours' states, so its weight in the filled states and at the Fermi level can be too high.", "These states are calculated without spin–orbit coupling, which would split Au 5d."], "structure": {"cell": {"a": 4.203, "b": 24.017, "c": 4.142}, "sites": [["Y", "4i", 0, 0.1798, 0], ["Au", "2a", 0, 0, 0], ["Au", "4j", 0, 0.3743, 0.5], ["Al", "4i", 0, 0.4374, 0], ["Al", "4j", 0, 0.0644, 0.5], ["Si", "4j", 0, 0.274, 0.5]], "relaxed_in": "r²SCAN", "starting_structure": "a calculated one, made by putting other elements into a structure from the Materials Project or the Crystallography Open Database and relaxing it with the learned potential PET-OMat"}, "values": {"filled_shells": {"Y 4d": {"electrons_per_atom": 2.2, "centre_eV": -2.5, "lower_mark_eV": -7.5, "upper_mark_eV": -0.3}, "Au 5d": {"electrons_per_atom": 9.5, "centre_eV": -6.13, "lower_mark_eV": -7.2, "upper_mark_eV": -4.8}, "Al 3p": {"electrons_per_atom": 2.3, "centre_eV": -3.81, "lower_mark_eV": -8.1, "upper_mark_eV": -0.7}, "Si 3p": {"electrons_per_atom": 3.0, "centre_eV": -3.67, "lower_mark_eV": -7.6, "upper_mark_eV": -1.1}}, "states_at_the_fermi_level_per_eV_per_atom": 0.29, "mean_states_per_eV_per_atom_in_ranges_from_the_fermi_level": {"−1.5 to 0 eV": 0.41, "−0.3 to 0 eV": 0.33, "0 to 0.3 eV": 0.31, "0 to 1.5 eV": 0.26}, "shares_at_the_fermi_level_percent": {"Y 4d": 35, "Al 3p": 33, "Si 3p": 9, "Au 5d": 5, "the rest": 17}, "states_at_the_fermi_level_per_eV_per_atom_of_its_element": {"Y 4d": 0.57, "Au 5d": 0.055, "Al 3p": 0.27, "Si 3p": 0.15}}, "ground_state": {"method": "r²SCAN", "program": "our DFT code", "energy_above_hull_meV_per_atom": 0, "magnetic_order": "none"}, "notes_on_the_results": {"notes": ["Within 1.5 eV of the Fermi level the density of states, per eV and atom and averaged over about 0.1 eV, is highest (0.52) at −1.40 eV. Within 1.5 eV of the Fermi level it is lowest (0.16) at +0.80 eV."]}, "run_times": {"this_property": ["Our DFT code, r²SCAN single point with density of states (11 atoms, 9×9×9 k-mesh, 16×16×16 k-mesh for the density of states): 66 s on 16 vCPUs (AMD EPYC)."]}}